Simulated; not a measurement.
{"formula": "Y2Cu3Ga5", "space_group": "Ibam", "property": "relaxed structure and formation energy", "method": {"name": "r²SCAN", "program": "dft", "known_error": "On alloys and other crystals with few anions or none in our tests, it missed measured formation enthalpies by 0.05 eV per atom and volumes by 1.5% on average. Its competing phases and elements may have used any of our builds. Put on one zero, their energies agreed within 0.13 meV per atom in nine of ten, but about one magnetic run in fifty ended in another state."}, "notes": ["A learned potential took the relaxation's first steps, and DFT finished it. No distortion of lower symmetry was looked for, except any that an order of spins or orbitals brings, so the crystal may be unstable against one.", "The hull is built from a list of measured and predicted phases of these elements, in the same method. Most of those were relaxed by a learned potential and then loosely by DFT, which in a few left the potential's cell as it was.", "In our tests the cohesive energies of 22 transition metals missed by 0.4 eV per atom on average, and a compound carries its elements' errors in proportion.", "The states at the Fermi level are averaged over about 0.1 eV.", "A label such as Cu1 counts that element's sites, in the structure's order.", "The formation energy is relative to hcp Y (ferromagnetic in r²SCAN, unlike the real metal; the moments lower that metal by about 40 meV per Y atom), fcc Cu and α-Ga."], "caution": "Some of these results are doubtful; see the notes after them.", "structure": {"cell": {"a": 10.187, "b": 11.59, "c": 5.793}, "sites": [["Y", "8j", 0.242, 0.3714, 0], ["Cu", "4a", 0, 0, 0.25], ["Cu", "8j", 0.1229, 0.6299, 0], ["Ga", "4b", 0.5, 0, 0.25], ["Ga", "8g", 0, 0.24, 0.25], ["Ga", "8j", 0.1479, 0.111, 0]], "relaxed_in": "r²SCAN", "before_relaxation": {"source": "a calculated one from the Alexandria database", "space_group": "Ibam", "cell": {"a": 10.378, "b": 11.629, "c": 5.837}, "sites": [["Y", "8j", 0.243, 0.3709, 0], ["Cu", "4a", 0, 0, 0.25], ["Cu", "8j", 0.1249, 0.6299, 0], ["Ga", "4b", 0.5, 0, 0.25], ["Ga", "8g", 0, 0.2406, 0.25], ["Ga", "8j", 0.1482, 0.1107, 0]]}}, "values": {"formation_energy_eV_per_atom": -0.536, "energy_above_hull_meV_per_atom": 0, "cohesive_energy_eV_per_atom": 3.95, "band_gap_eV": 0.0, "states_at_fermi_level_per_eV_per_atom": 0.35, "unenhanced_sommerfeld_coefficient_mJ_per_K2_per_mol_of_atoms": 0.83, "density_g_per_cm3": 6.96, "volume_Å3_per_atom": 17.1, "magnetic_order": "none", "dimensions_of_bonding": 3, "is_polar": false, "nearest_neighbours_Å": {"Cu–Ga": 2.35, "Y–Ga": 2.99}, "neighbours": {"Y": "10 Ga at 2.99 to 3.27 Å and 6 Cu at 3.12 to 3.35 Å", "Cu1": "6 Ga (4 at 2.45 and 2 at 2.78 Å), 2 Cu at 2.90 Å and 4 Y at 3.35 Å [distorted cuboctahedron]", "Cu2": "5 Ga (1 at 2.35 and 4 at 2.44 Å) and 4 Y (1 at 3.12, 2 at 3.14 and 1 at 3.23 Å)", "Ga1": "4 Cu at 2.44 Å, 4 Ga (2 at 2.90 and 2 at 3.01 Å) and 4 Y at 3.22 Å [distorted cuboctahedron]", "Ga2": "3 Cu (2 at 2.44 and 1 at 2.78 Å), 5 Ga (2 at 2.57, 2 at 2.90 and 1 at 3.01 Å) and 4 Y (2 at 3.24 and 2 at 3.27 Å) [distorted cuboctahedron]", "Ga3": "3 Cu (1 at 2.35 and 2 at 2.45 Å), 2 Ga at 2.57 Å and 4 Y (1 at 2.99, 2 at 3.11 and 1 at 3.17 Å)"}, "lowest_mixture_of_other_formulas": [{"formula": "YCuGa3", "space_group": "I4mm", "share_of_atoms": 0.5, "formation_energy_eV_per_atom": -0.542, "structure_is_by_analogy": true}, {"formula": "YCu3Ga2", "space_group": "Cmmm", "share_of_atoms": 0.3, "formation_energy_eV_per_atom": -0.417, "structure_is_by_analogy": true}, {"formula": "YCuGa2", "space_group": "Cmcm", "share_of_atoms": 0.2, "formation_energy_eV_per_atom": -0.596, "structure_is_by_analogy": true}], "energy_above_that_mixture_meV_per_atom": -21}, "notes_on_the_results": {"notes": ["Learned potentials relaxed some other structures of this formula and put them higher, and DFT didn't calculate them, so one may still be lower. The nearest is in space group P-4m2, and is estimated to lie about 30 meV per atom higher.", "The relaxed crystal is itself among the listed phases, one from Alexandria.", "No lower state came from starting with parallel or opposed spins."]}, "run_times": {"relaxation_and_ground_state": ["The learned potential PET-MAD, first guess at the structure, which DFT may not use (20 atoms): 19 s on 4 vCPUs (AMD EPYC).", "r²SCAN single point, 11 runs: from 17 s (20 atoms, 32 k-points, spin-polarised) to 2.0 min (40 atoms, 48 k-points, spin-polarised, light settings) on 4 vCPUs, summing to 9.1 min.", "r²SCAN relaxation (20 atoms, 144 k-points, 5 steps): 46 s on 4 vCPUs (Intel Xeon 6975P-C).", "r²SCAN single point with band energies (20 atoms, 144 k-points, bands at 139 k-points): 3 s on one H100 GPU.", "Together these used 41 vCPU-minutes and 3 s of an H100."]}}